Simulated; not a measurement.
{"formula": "C8H14O12Sr2", "space_group": "P2_1/c", "property": "dielectric response", "method": {"name": "r²SCAN perturbation theory for the field, and r²SCAN+rVV10 finite displacements for the vibrations, at 0 K", "program": "dft"}, "notes": ["Harmonic stretches of bonds to H lie several per cent above the real ones.", "Any group that turns in the real crystal, and would add to the static permittivity, is held here in one orientation.", "The indices and the reflectance, at normal incidence, hold well below the gap and above the vibrations, and the polarisability is by Clausius and Mossotti's relation. A single permittivity is a mean over directions, and the single index and the reflectance follow from the mean electronic permittivity. The principal indices are listed lowest first, and the birefringence is their spread.", "Tensors have x along a and y in the plane of a and b, and a Born tensor is that of the atom at its site's listed position, with a row for each direction of the field. An element's sites are numbered in the structure's order.", "The listed frequencies are harmonic, at Γ and transverse, with each degenerate set given once. Stability away from Γ wasn't calculated.", "The remaining notes are on the crystal's structure and ground state.", "The gap in r²SCAN+rVV10 is typically 20 to 30% too narrow, by our tests."], "values": {"static_permittivity": 5.09, "electronic_permittivity": 2.5, "ionic_permittivity": 2.59, "refractive_index": 1.58, "principal_refractive_indices": [1.56, 1.572, 1.614], "birefringence": 0.054, "reflectance_below_the_gap": 0.051, "electronic_polarisability_Å3_per_formula_unit": 26.8, "static_permittivity_tensor": [[4.93, 0, -0.28], [0, 5.22, 0], [-0.28, 0, 5.13]], "electronic_permittivity_tensor": [[2.54, 0, -0.07], [0, 2.43, 0], [-0.07, 0, 2.53]], "born_charges_e": [{"site": "Sr", "mean": 2.57, "tensor": [[2.73, 0.04, -0.04], [0.1, 2.44, 0.09], [-0.13, -0.03, 2.53]]}, {"site": "H1", "mean": -0.01, "tensor": [[-0.05, 0.08, 0.05], [0.08, -0.03, -0.03], [0.05, -0.05, 0.05]]}, {"site": "H2", "mean": 0.03, "tensor": [[0.04, -0.09, 0.01], [-0.1, 0, 0], [0, 0, 0.05]]}, {"site": "H3", "mean": 0.55, "tensor": [[0.38, 0.08, 0.06], [-0.05, 0.9, 0.16], [-0.02, 0.08, 0.38]]}, {"site": "H4", "mean": 0.06, "tensor": [[0.08, -0.06, -0.05], [-0.01, 0.04, -0.02], [-0.09, 0.02, 0.07]]}, {"site": "H5", "mean": 0.67, "tensor": [[1.2, -0.18, -0.42], [-0.24, 0.33, 0.13], [-0.24, 0.05, 0.48]]}, {"site": "H6", "mean": 0.57, "tensor": [[0.31, -0.11, -0.14], [-0.09, 0.78, 0.31], [-0.1, 0.31, 0.63]]}, {"site": "H7", "mean": 0.52, "tensor": [[0.27, -0.09, 0.04], [-0.16, 0.56, -0.21], [0.1, -0.23, 0.73]]}, {"site": "C1", "mean": 1.6, "tensor": [[1.52, -0.06, -1.19], [-0.02, 1.97, -0.3], [-1.27, -0.28, 1.31]]}, {"site": "C2", "mean": -0.04, "tensor": [[0.01, 0.25, 0.05], [0.21, -0.24, 0], [0.07, -0.01, 0.1]]}, {"site": "C3", "mean": -0.12, "tensor": [[0.09, 0.06, -0.02], [0.12, 0.06, 0.03], [0.16, 0.07, -0.51]]}, {"site": "C4", "mean": 1.67, "tensor": [[2.42, -0.95, 0.35], [-1.02, 0.66, 0.13], [0.04, 0.12, 1.94]]}, {"site": "O1", "mean": -1.41, "tensor": [[-1.56, -0.33, 0.8], [-0.11, -1.23, -0.17], [0.89, 0.03, -1.43]]}, {"site": "O2", "mean": -1.43, "tensor": [[-1.26, 0.44, 0.57], [0.2, -1.84, -0.39], [0.55, -0.6, -1.2]]}, {"site": "O3", "mean": -1.2, "tensor": [[-1.36, 0, 0.09], [0.18, -1.16, -0.03], [0.02, 0.08, -1.06]]}, {"site": "O4", "mean": -1.51, "tensor": [[-1.93, 0.44, 0.44], [0.45, -1.27, -0.36], [0.33, -0.25, -1.33]]}, {"site": "O5", "mean": -1.07, "tensor": [[-0.8, 0.07, 0.1], [0, -1.23, -0.15], [-0.01, -0.19, -1.19]]}, {"site": "O6", "mean": -1.47, "tensor": [[-2.1, 0.42, -0.72], [0.52, -0.74, 0.14], [-0.35, 0.04, -1.55]]}], "infrared_active_frequencies_cm-1": [63, 77, 88, 97, 97, 104, 105, 115, 116, 135, 135, 144, 149, 149, 154, 161, 168, 172, 181, 187, 190, 195, 215, 218, 222, 233, 235, 248, 254, 261, 268, 277, 278, 296, 297, 345, 346, 498, 500, 511, 528, 570, 572, 580, 586, 593, 594, 597, 605, 671, 674, 693, 701, 735, 737, 806, 807, 817, 819, 894, 896, 915, 919, 932, 933, 1011, 1012, 1051, 1051, 1184, 1184, 1228, 1229, 1291, 1291, 1349, 1350, 1405, 1407, 1429, 1429, 1442, 1444, 1557, 1561, 1580, 1586, 1591, 1604, 1656, 1659, 2987, 2987, 3062, 3062, 3093, 3093, 3226, 3228, 3482, 3484, 3554, 3560, 3625, 3628], "permittivity_that_each_adds": [0.04, 0.01, 0.1, 0.03, 0.11, 0.05, 0.09, 0.06, 0.08, 0.15, 0.0, 0.04, 0.04, 0.0, 0.31, 0.09, 0.03, 0.02, 0.04, 0.02, 0.01, 0.05, 0.02, 0.11, 0.05, 0.02, 0.04, 0.13, 0.1, 0.01, 0.08, 0.02, 0.03, 0.02, 0.0, 0.02, 0.01, 0.09, 0.0, 0.08, 0.01, 0.01, 0.0, 0.03, 0.01, 0.0, 0.01, 0.01, 0.0, 0.0, 0.02, 0.02, 0.03, 0.0, 0.0, 0.0, 0.0, 0.01, 0.02, 0.0, 0.0, 0.0, 0.01, 0.01, 0.0, 0.0, 0.0, 0.0, 0.0, 0.0, 0.0, 0.0, 0.0, 0.0, 0.0, 0.0, 0.0, 0.02, 0.0, 0.01, 0.0, 0.01, 0.0, 0.0, 0.07, 0.01, 0.0, 0.01, 0.01, 0.0, 0.0, 0.0, 0.0, 0.0, 0.0, 0.0, 0.0, 0.0, 0.02, 0.01, 0.0, 0.0, 0.0, 0.0, 0.0], "other_optical_frequencies_cm-1": [62, 76, 79, 92, 95, 103, 104, 118, 119, 120, 123, 128, 134, 140, 143, 157, 160, 171, 182, 189, 197, 200, 204, 219, 222, 224, 235, 239, 243, 260, 280, 286, 291, 293, 314, 319, 348, 349, 417, 421, 470, 472, 525, 526, 562, 567, 624, 627, 639, 644, 706, 707, 747, 752, 765, 766, 787, 790, 803, 812, 902, 903, 918, 921, 945, 949, 1026, 1026, 1095, 1095, 1097, 1098, 1206, 1208, 1293, 1294, 1340, 1341, 1346, 1349, 1409, 1420, 1436, 1438, 1463, 1464, 1543, 1547, 1582, 1585, 1608, 1625, 1662, 1667, 2987, 2987, 3049, 3049, 3092, 3092, 3225, 3239, 3478, 3481, 3542, 3549, 3630, 3635], "highest_polar_longitudinal_frequency_cm-1": 3639}, "structure": {"cell": {"a": 8.65, "b": 7.818, "c": 12.56, "beta": 127.55}, "sites": [["Sr", "4e", 0.1131, 0.0436, 0.3925], ["H", "4e", 0.0179, 0.573, 0.6196], ["H", "4e", 0.302, 0.6285, 0.609], ["H", "4e", 0.2901, 0.673, 0.3041], ["H", "4e", 0.3349, 0.0933, 0.1156], ["H", "4e", 0.3234, 0.5457, 0.2232], ["H", "4e", 0.3438, 0.1206, 0.8908], ["H", "4e", 0.4785, 0.2355, 0.5005], ["C", "4e", 0.0251, 0.1967, 0.0991], ["C", "4e", 0.0628, 0.016, 0.076], ["C", "4e", 0.2807, 0.5086, 0.6444], ["C", "4e", 0.4096, 0.5274, 0.7963], ["O", "4e", 0.015, 0.7208, 0.3208], ["O", "4e", 0.0305, 0.1835, 0.5342], ["O", "4e", 0.265, 0.5559, 0.2706], ["O", "4e", 0.3367, 0.5959, 0.848], ["O", "4e", 0.3481, 0.2161, 0.9427], ["O", "4e", 0.4145, 0.5179, 0.137]], "relaxed_in": "r²SCAN+rVV10", "starting_structure": "a measured one from the Crystallography Open Database"}, "ground_state": {"method": "r²SCAN+rVV10", "program": "dft", "energy_above_hull_meV_per_atom": 71, "magnetic_order": "none"}, "notes_on_the_results": {"notes": ["Of the 2.59 that the ions add to the mean permittivity, 0.31 comes from the vibration at 154 cm⁻¹ (kinetic energy 42% O, 39% Sr and 16% C). The lowest vibration that adds 0.1 or more is at 97 cm⁻¹ (74% O and 14% Sr), and adds 0.11. The polar vibrations' mean frequency, weighted by what each adds and taken over inverse squares, is 162 cm⁻¹. That leaves out those under 88 cm⁻¹, which together add only 0.05.", "The lowest optical vibration's kinetic energy is 64% O and 26% Sr, and the highest one's 93% H.", "The structure's symmetry forbids piezoelectricity."], "on_the_method": {"known_error": "In our tests against measurements, in r²SCAN, electronic permittivities of main-group and closed-shell compounds were typically 4% too high (65 crystals), and static ones under 20 were 4% off (85, mostly measured at room temperature), but no tested crystal was molecular or hydrogen-bonded."}}, "run_times": {"this_property": ["r²SCAN+rVV10 finite-difference Γ-point phonons with their ground state (72 atoms, 18 k-points): 23 min on 16 vCPUs (AMD EPYC).", "r²SCAN DFPT permittivity and Born charges with their ground state (72 atoms, 18 k-points, further k-points of its own for the field's response): 36 s on 16 vCPUs (AMD EPYC).", "Together these used 6.2 vCPU-hours."]}}